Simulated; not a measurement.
{"formula": "MnNi", "space_group": "P4/mmm", "property": "relaxed structure and ground state", "method": {"name": "OFR2", "program": "VASP 6.6.1", "in_general": "The crystal is relaxed with density functional theory in VASP, a plane-wave PAW code, using OFR2, a meta-GGA functional that takes the density's Laplacian in place of the orbitals' kinetic energy, with spin. DFT starts from a learned potential's guess (PET-MAD or PET-OMat) where that lies near the starting structure, and from the starting structure too where the guess goes far. A few collinear magnetic orders are tried wherever a moment survives, and the relaxation keeps the starting symmetry unless such an order lowers it. All this is at 0 K, for perfectly ordered crystals, without zero-point energy, spin–orbit coupling, a Hubbard U or long-range dispersion forces. VASP gives the energies, forces and stresses, and our own optimiser moves the atoms and the cell, with the stress corrected for the finite cutoff. In our tests 14 of 17 magnets with up to four atoms gave a result, for 4 to 38 core-hours each, and most larger ones hadn't after three hours on 16 CPUs. Its stress missed its energy's slope by enough to move the volumes of elemental H, Mn and Fe by 4 to 5%, and its forces on Zr were noisy by up to 0.08 eV/Å. Two elements that it doesn't take here converged in it to energies that seem too low by over 0.1 eV per atom, and a compound could do the same.", "caveats": ["In our tests this functional took one or more elements, which it isn't run on, to energies that seem too low by over 0.1 eV per atom. A compound could do the same."]}, "structure": {"cell": {"a": 2.534, "c": 3.527}, "sites": [["Mn", "1a", 0, 0, 0], ["Ni", "1d", 0.5, 0.5, 0.5]], "relaxed_in": "OFR2", "starting_structure": "a calculated one from the Open Quantum Materials Database", "before_relaxation": {"space_group": "P4/mmm", "cell": {"a": 2.703, "c": 3.289}, "sites": [["Mn", "1a", 0, 0, 0], ["Ni", "1d", 0.5, 0.5, 0.5]]}}, "values": {"volume_Å3_per_atom": 11.32, "density_g_per_cm3": 8.33, "formation_energy_eV_per_atom": -0.204, "band_gap_eV": 0.0, "magnetic_order": "antiferromagnetic", "net_spin_moment_μB_per_formula_unit": 0.0, "largest_atomic_spin_moment_μB": 3.17}, "notes_on_the_results": {"notes": ["Relaxed MnNi: space group P4/mmm, 2 atoms in the primitive cell, 11.32 Å³ per atom, 8.33 g/cm³", "Neighbours: Mn has 8 Ni at 2.51 Å and 4 Mn at 2.53 Å [cuboctahedron]. Ni has 8 Mn at 2.51 Å and 4 Ni at 2.53 Å [cuboctahedron].", "DFT ends in this structure both from the starting structure and from a learned potential's guess.", "Formation energy: −0.204 eV per atom, from antiferromagnetic γ-Mn (space group I4/mmm, not its usual form) and ferromagnetic fcc Ni (space group Fm-3m).", "Magnetism: antiferromagnetic, with no net moment. Spins are opposed in all of the Mn–Mn pairs at 2.53 Å and in none at 3.53 Å. The spins form alternating (110) layers, 1.8 Å apart. The moments within atomic spheres, whose radii are about 0.4 of each atom's shortest bond and so grow with it, are Mn ±3.17 μB.", "This is the lowest state found from 20 collinear starts. On one structure from earlier in the search, far from the final one, rougher runs with fewer k-points give the states these energies in meV per Mn, by the share of Mn–Mn pairs that are opposed: this order (all at 2.53 Å and half at 3.07 Å), −164; all at 2.53 Å and none at 3.07 Å, −106; all at 2.53 Å and all at 3.07 Å, −76; parallel, 0. With each relaxed and with the full k-points, this state lies 210 meV per Mn below parallel spins. The list leaves out further states, from +79 up.", "Band gap (OFR2): none, so it is a metal. Its electrons could fill whole bands, but these overlap the next by at least 1.87 eV. The density of states at the Fermi level, averaged over about 0.1 eV, is 0.13 per eV per atom."]}, "run_times": {"this_calculation": ["The learned potential PET-OMat, first guess at the structure, which DFT may not use (2 atoms): 12 s on 4 vCPUs (AMD EPYC).", "VASP, OFR2 single point, 28 runs (spin-polarised, light settings): from 68 s (4 atoms, 5×5×5 k-mesh) to 39 min (4 atoms, 1,000 k-points) on 4 vCPUs, summing to 2.1 h.", "VASP, OFR2 single point, 2 runs (8 atoms, spin-polarised, light settings): 5.5 min (448 k-points) and 7.8 min (512 k-points) on 16 vCPUs (AMD EPYC).", "The learned potential PET-OMat, finite-difference Hessian to precondition DFT's relaxation, 15 runs: from 6 s to 10 s (both of those: 4 atoms) on 4 vCPUs (AMD EPYC), summing to 2.2 min.", "VASP, OFR2 relaxation, 13 runs (spin-polarised): from 4.0 min (4 atoms, 432 k-points, 3 steps) to 51 min (4 atoms, 384 k-points, 17 steps) on 16 vCPUs, summing to 4.9 h.", "VASP, OFR2 relaxation, 2 runs (2 atoms, 720 k-points, spin-polarised): 15 min (4 steps) and 30 min (3 steps) on 4 vCPUs (AMD EPYC).", "VASP, OFR2 single point with band energies (4 atoms, 2,420 k-points, bands at 224 k-points, spin-polarised): 4.4 min on 16 vCPUs (AMD EPYC).", "Together these used 95 vCPU-hours."]}}